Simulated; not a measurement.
{"formula": "VSi2", "space_group": "P6_422", "property": "sound speeds, the Debye temperature, and rough estimates of the thermal conductivity", "method": {"name": "Christoffel's equation for sound, starting from the crystal as relaxed in r²SCAN", "program": "VASP 6.6.1", "run_in": "r²SCAN", "by_quantity": ["Debye temperature, longitudinal speed of sound, transverse speed of sound: r²SCAN, from the elastic constants"], "in_general": "The elastic constants, from strained cells in the ground state's own method, give the speeds and the Debye temperature. Cahill's model gives the conductivity of a glass, and Slack's formula a rough one for the crystal, with no scattering calculated and the anharmonicity guessed from Poisson's ratio. In our test on 51 measured crystals, with r²SCAN's elastic constants, Slack's was typically off by a factor of 2.6, either way. The ground state's own program gives the stresses. Our own scripts fit the elastic constants to them, and apply the published formulas."}, "structure": {"cell": {"a": 4.53, "c": 6.331}, "sites": [["V", "3c", 0.5, 0, 0], ["Si", "6i", 0.1628, 0.3256, 0]], "relaxed_in": "r²SCAN", "starting_structure": "a measured one from the Crystallography Open Database"}, "values": {"longitudinal_sound_speed_of_a_polycrystal_in_km/s": 9.21, "shear_sound_speed_of_a_polycrystal_in_km/s": 5.84, "Debye_mean_of_the_sound_speeds_in_km/s": 6.42, "highest_sound_speed_in_any_direction_in_km/s": 9.85, "lowest_sound_speed_in_any_direction_in_km/s": 5.53, "acoustic_impedance_of_a_polycrystal_in_MRayl": 43.7, "Debye_temperature_from_the_elastic_constants_in_K": 824, "least_lattice_thermal_conductivity_at_300_K_by_Cahill's_model_in_W/(m_K)": 1.5, "lattice_thermal_conductivity_at_300_K_by_Slack's_formula_in_W/(m_K)": null}, "notes_on_the_results": {"notes": ["Sound, from the elastic constants by VASP's r²SCAN: in a polycrystal 9.21 km/s lengthwise and 5.84 in shear, from a bulk modulus of 187 GPa, a shear modulus of 162 GPa and a density of 4.74 g/cm³. Its acoustic impedance is 43.7 MRayl.", "The three waves' speeds in km/s are 9.21, 6.03 and 5.53 along a; 9.85, 5.53 and 5.53 along c. Over all directions they range from 5.53 to 9.85.", "Debye temperature: 824 K, from a mean speed of 6.42 km/s, which is over the single crystal's directions and weights the slowest waves most.", "Cahill's model gives 1.50 W/(m K) at 300 K for the conductivity that its lattice would have as a glass, which is roughly the least that it could have.", "In r²SCAN it is a metal, whose electrons carry and scatter heat, so Slack's estimate is left out."]}, "run_times": {"this_calculation": ["The learned potential PET-OMat, finite-difference Hessian to precondition DFT's relaxation, 6 runs (9 atoms): 11 to 13 s each on 4 vCPUs (AMD EPYC), summing to 69 s.", "VASP, r²SCAN relaxation in a fixed cell for the elastic constants, 4 runs (9 atoms, 1,521 k-points, spin-polarised, 2 steps): 6.7 to 41 min each on 16 vCPUs (AMD EPYC), summing to 85 min.", "VASP, r²SCAN relaxation in a fixed cell for the elastic constants, 2 runs (9 atoms, 1,521 k-points, spin-polarised, 3 steps): 29 to 34 min each on 32 vCPUs.", "Together these used 56 vCPU-hours."]}}